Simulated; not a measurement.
{"formula": "MgFeGa4O8", "space_group": "Cm", "property": "band gap and magnetic moments under pressure", "method": {"name": "r²SCAN+U (U = 2.5 eV on Fe), from cells of slightly less and more volume with the shape and atoms relaxed, at 0 K", "program": "dft", "known_error": "In our tests of r²SCAN on nine mostly stiff crystals without moments, the gap's dE/d ln V was on average 1.0 eV from the measured one and its dE/dP 7 meV per GPa, though a soft crystal's error per GPa can be many times that, and those tests say nothing of a magnet's slopes."}, "notes": ["The remaining notes are on the crystal's structure and ground state.", "In our tests on oxides, the gap in r²SCAN with a U missed measured ones by 0.5 eV on average, and was about as often too wide as too narrow.", "r²SCAN+U can choose the wrong magnetic order, or give one to a crystal that really has none.", "With a U, an order of the d orbitals can distort a crystal far more than it really does."], "values": {"gap_slope_with_pressure_meV_per_GPa": 25.1, "gap_slope_with_log_volume_eV": -4.73, "least_direct_gap_slope_with_log_volume_eV": -5.0, "log_moment_slope_with_log_volume": 0.01, "hydrostatic_bulk_modulus_GPa": 188}, "structure": {"cell": {"a": 10.239, "b": 5.908, "c": 5.887, "beta": 124.94}, "sites": [["Mg", "2a", 0, 0, 0], ["Fe", "2a", 0.377, 0, 0.1314], ["Ga", "2a", 0.3757, 0, 0.6394], ["Ga", "2a", 0.7585, 0, 0.2763], ["Ga", "4b", 0.1313, 0.2439, 0.6383], ["O", "2a", 0.1277, 0, 0.8536], ["O", "2a", 0.1382, 0, 0.4096], ["O", "2a", 0.6228, 0, 0.8728], ["O", "2a", 0.6301, 0, 0.4102], ["O", "4b", 0.3627, 0.2349, 0.8576], ["O", "4b", 0.3898, 0.2407, 0.407]], "relaxed_in": "r²SCAN+U (U = 2.5 eV on Fe)", "starting_structure": "a calculated one from the Alexandria database"}, "ground_state": {"method": "r²SCAN+U", "program": "dft", "energy_above_hull_meV_per_atom": 46, "band_gap_eV": 0.5, "magnetic_order": "antiferromagnetic"}, "notes_on_the_results": {"notes": ["With 2% less and more volume (steps of 0.02 in ln V), and the shape and atoms relaxed, in the same magnetic order, the pressure changes by +3.94 and −3.60 GPa, which is a bulk modulus of 188 GPa. Each 1% of volume changes a by 0.31%, b by 0.33% and c by 0.35%, and the angles too.", "The r²SCAN+U gap changes by +97 meV when squeezed and by −92 meV when stretched, so dE/d ln V is −4.73 eV and dE/dP is 25.1 meV per GPa.", "The least direct gap changes by +103 meV when squeezed and by −97 meV when stretched, so its dE/d ln V is −5.00 eV and its dE/dP is 26.6 meV per GPa.", "The integral of the spin density's size, which is 0.29 μB per atom, changes by −0.02% when squeezed and by +0.02% when stretched, so d ln m/d ln V is 0.01.", "The remaining notes are on the crystal's structure and ground state.", "The crystal's structure is within 0.1 Å of space group R3m.", "The crystal's relaxation began in space group R3m with 14 atoms in the primitive cell, and didn't keep that symmetry."]}, "run_times": {"this_property": ["r²SCAN+U relaxation in a fixed cell, 7 runs (28 atoms, 160 k-points, spin-polarised): from 45 s (1 step) to 5.2 min (4 steps) on 16 vCPUs (AMD EPYC), summing to 13 min.", "r²SCAN+U single point with band energies, 3 runs (28 atoms, 160 k-points, bands at 40 k-points, spin-polarised): 45 to 48 s each on 16 vCPUs (AMD EPYC), summing to 2.3 min.", "Together these used 4.2 vCPU-hours."]}}